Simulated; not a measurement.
{"series": "P on S in 2H-MoS₂", "what_changes": "the dopant's concentration, and with it the shape of its ordered array", "about": "These values are gathered from the members' own records, and the series may have further members that aren't given here. A pair of members is compared in the methods that have both. The methods disagree on it if two put it in opposite orders, each by more than any stated margin, and it's otherwise too close to tell if one is within that margin. Signs are counted likewise. A percentage is null where the mean size is within the margin. Agreement between methods doesn't show that they're right.", "quantities": [{"quantity": "free electrons for each dopant, with holes negative", "methods_and_checks": ["Plane-wave PAW calculations in VASP 6.6.1 (our patched build) of ordered supercells with the undoped lattice, on r²SCAN's structures (with rVV10 in a layered host), with no spin–orbit coupling. Our own script unfolds their bands onto the host's."], "members": [{"member": "1% of the S sites (3.7×10²⁰ cm⁻³)", "note": "In TASK the undoped host has a valley further into the gap than the edge that is followed.", "r²SCAN": -1.0, "TASK": -1.0, "LAK": -1.0}, {"member": "1.56% of the S sites (5.8×10²⁰ cm⁻³)", "note": "In TASK the undoped host has a valley further into the gap than the edge that is followed.", "HSE06": -1.0, "r²SCAN": -1.0, "TASK": -1.0, "LAK": -1.0}, {"member": "2.08% of the S sites (7.7×10²⁰ cm⁻³)", "note": "In TASK the undoped host has a valley further into the gap than the edge that is followed.", "HSE06": -1.0, "r²SCAN": -1.0, "TASK": -1.0, "LAK": -1.0}, {"member": "6.25% of the S sites (2.3×10²¹ cm⁻³)", "note": "In TASK the undoped host has a valley further into the gap than the edge that is followed.", "HSE06": -1.0, "r²SCAN": -1.0, "TASK": -1.0, "LAK": -1.0}], "agreement": {"margin": 0.15, "all methods": {"on_each_member's_sign": {"agree": 4, "disagree": 0}, "on_each_pair's_order": {"agree": 0, "disagree": 0, "too_close_to_tell": 6}}, "TASK against r²SCAN": {"on_each_member's_sign": {"agree": 4, "disagree": 0}, "on_each_pair's_order": {"agree": 0, "disagree": 0, "too_close_to_tell": 6}, "mean_difference": 0.0, "mean_absolute_difference_as_percent_of_the_mean_size": 0.0, "mean_absolute_difference_in_changes_between_members_as_percent_of_their_mean_size": null}, "LAK against r²SCAN": {"on_each_member's_sign": {"agree": 4, "disagree": 0}, "on_each_pair's_order": {"agree": 0, "disagree": 0, "too_close_to_tell": 6}, "mean_difference": 0.0, "mean_absolute_difference_as_percent_of_the_mean_size": 0.0, "mean_absolute_difference_in_changes_between_members_as_percent_of_their_mean_size": null}, "HSE06 against r²SCAN": {"on_each_member's_sign": {"agree": 3, "disagree": 0}, "on_each_pair's_order": {"agree": 0, "disagree": 0, "too_close_to_tell": 3}, "mean_difference": 0.0, "mean_absolute_difference_as_percent_of_the_mean_size": 0.0, "mean_absolute_difference_in_changes_between_members_as_percent_of_their_mean_size": null}}}, {"quantity": "the change in the gap between the host's band edges, at the undoped lattice, in eV", "methods_and_checks": ["Plane-wave PAW calculations in VASP 6.6.1 (our patched build) of ordered supercells with the undoped lattice, on r²SCAN's structures (with rVV10 in a layered host), with no spin–orbit coupling. Our own script unfolds their bands onto the host's. None of these functionals has the carriers' dynamical screening, which narrows a real doped crystal's gap, and only the hybrid has part of their exchange. The gap's narrowing by carriers missed our check: for Si in β-Ga₂O₃ and Zn in GaAs, HSE06 gave only about 12% of that inferred from measurements, and the meta-GGAs about 5%. It missed our check on the differences between one host's dopants. The array's shape matters. For 147 dopants in two shapes of cell, scaled to one concentration, r²SCAN's change of gap differed by a median of 0.012 eV (28% of it), and for one in ten by over 0.04 eV, or more than its own size. The edges are the host's own, at Γ and at 0.53 of the way from Γ to K, and each is the mean of any states that the dopant splits, at one k-point of the cell. Its own states, a split-off one or another valley may lie further into the gap."], "members": [{"member": "1% of the S sites (3.7×10²⁰ cm⁻³)", "note": "In TASK the undoped host has a valley further into the gap than the edge that is followed.", "r²SCAN": -0.037, "TASK": -0.044, "LAK": -0.038}, {"member": "1.56% of the S sites (5.8×10²⁰ cm⁻³)", "note": "In TASK the undoped host has a valley further into the gap than the edge that is followed.", "HSE06": -0.109, "r²SCAN": -0.051, "TASK": -0.062, "LAK": -0.053}, {"member": "2.08% of the S sites (7.7×10²⁰ cm⁻³)", "note": "In TASK the undoped host has a valley further into the gap than the edge that is followed.", "HSE06": -0.148, "r²SCAN": -0.074, "TASK": -0.089, "LAK": -0.076}, {"member": "6.25% of the S sites (2.3×10²¹ cm⁻³)", "note": "In TASK the undoped host has a valley further into the gap than the edge that is followed.", "HSE06": -0.406, "r²SCAN": -0.25, "TASK": -0.294, "LAK": -0.26}], "agreement": {"margin": 0.01, "all methods": {"on_each_member's_sign": {"agree": 4, "disagree": 0}, "on_each_pair's_order": {"agree": 6, "disagree": 0}}, "TASK against r²SCAN": {"on_each_member's_sign": {"agree": 4, "disagree": 0}, "on_each_pair's_order": {"agree": 6, "disagree": 0}, "mean_difference": -0.0192, "mean_absolute_difference_as_percent_of_the_mean_size": 18.7, "mean_absolute_difference_in_changes_between_members_as_percent_of_their_mean_size": 17.4}, "LAK against r²SCAN": {"on_each_member's_sign": {"agree": 4, "disagree": 0}, "on_each_pair's_order": {"agree": 6, "disagree": 0}, "mean_difference": -0.00375, "mean_absolute_difference_as_percent_of_the_mean_size": 3.6, "mean_absolute_difference_in_changes_between_members_as_percent_of_their_mean_size": 4.1}, "HSE06 against r²SCAN": {"on_each_member's_sign": {"agree": 3, "disagree": 0}, "on_each_pair's_order": {"agree": 3, "disagree": 0}, "mean_difference": -0.096, "mean_absolute_difference_as_percent_of_the_mean_size": 76.8, "mean_absolute_difference_in_changes_between_members_as_percent_of_their_mean_size": 49.2}}}, {"quantity": "the change in the gap once the lattice is free, in eV", "methods_and_checks": ["Plane-wave PAW calculations in VASP 6.6.1 (our patched build) of ordered supercells with the undoped lattice, on r²SCAN's structures (with rVV10 in a layered host), with no spin–orbit coupling. Our own script unfolds their bands onto the host's. None of these functionals has the carriers' dynamical screening, which narrows a real doped crystal's gap, and only the hybrid has part of their exchange. The gap's narrowing by carriers missed our check: for Si in β-Ga₂O₃ and Zn in GaAs, HSE06 gave only about 12% of that inferred from measurements, and the meta-GGAs about 5%. It missed our check on the differences between one host's dopants. The array's shape matters. For 147 dopants in two shapes of cell, scaled to one concentration, r²SCAN's change of gap differed by a median of 0.012 eV (28% of it), and for one in ten by over 0.04 eV, or more than its own size. The edges are the host's own, at Γ and at 0.53 of the way from Γ to K, and each is the mean of any states that the dopant splits, at one k-point of the cell. Its own states, a split-off one or another valley may lie further into the gap. To that is added the undoped host's change of gap, in r²SCAN+rVV10, under the strain that would free the doped cell."], "members": [{"member": "1% of the S sites (3.7×10²⁰ cm⁻³)", "note": "In TASK the undoped host has a valley further into the gap than the edge that is followed.", "r²SCAN": -0.064, "TASK": -0.071, "LAK": -0.065}, {"member": "1.56% of the S sites (5.8×10²⁰ cm⁻³)", "note": "In TASK the undoped host has a valley further into the gap than the edge that is followed.", "HSE06": -0.15, "r²SCAN": -0.092, "TASK": -0.103, "LAK": -0.094}, {"member": "2.08% of the S sites (7.7×10²⁰ cm⁻³)", "note": "In TASK the undoped host has a valley further into the gap than the edge that is followed.", "HSE06": -0.199, "r²SCAN": -0.124, "TASK": -0.14, "LAK": -0.127}, {"member": "6.25% of the S sites (2.3×10²¹ cm⁻³)", "note": "In TASK the undoped host has a valley further into the gap than the edge that is followed.", "HSE06": -0.506, "r²SCAN": -0.351, "TASK": -0.395, "LAK": -0.36}], "agreement": {"margin": 0.01, "all methods": {"on_each_member's_sign": {"agree": 4, "disagree": 0}, "on_each_pair's_order": {"agree": 6, "disagree": 0}}, "TASK against r²SCAN": {"on_each_member's_sign": {"agree": 4, "disagree": 0}, "on_each_pair's_order": {"agree": 6, "disagree": 0}, "mean_difference": -0.0195, "mean_absolute_difference_as_percent_of_the_mean_size": 12.4, "mean_absolute_difference_in_changes_between_members_as_percent_of_their_mean_size": 13.0}, "LAK against r²SCAN": {"on_each_member's_sign": {"agree": 4, "disagree": 0}, "on_each_pair's_order": {"agree": 6, "disagree": 0}, "mean_difference": -0.00375, "mean_absolute_difference_as_percent_of_the_mean_size": 2.4, "mean_absolute_difference_in_changes_between_members_as_percent_of_their_mean_size": 2.8}, "HSE06 against r²SCAN": {"on_each_member's_sign": {"agree": 3, "disagree": 0}, "on_each_pair's_order": {"agree": 3, "disagree": 0}, "mean_difference": -0.096, "mean_absolute_difference_as_percent_of_the_mean_size": 50.8, "mean_absolute_difference_in_changes_between_members_as_percent_of_their_mean_size": 37.5}}}, {"quantity": "the Fermi level's depth into the valence band, in eV", "methods_and_checks": ["Plane-wave PAW calculations in VASP 6.6.1 (our patched build) of ordered supercells with the undoped lattice, on r²SCAN's structures (with rVV10 in a layered host), with no spin–orbit coupling. Our own script unfolds their bands onto the host's. The rise of the absorption edge, or of the Fermi level over the valence edge, missed our check: for 10 donors in oxides and GaN, HSE06's was always above the measured one, by a median of 0.24 eV, or 82%, and the meta-GGAs' by 0.23 to 0.29 eV. It had the right order in 39 of the 41 pairs of one lab's samples that differ by over 0.05 eV. Between two shapes of cell, for 120 donors and acceptors in r²SCAN, the dopant's effect on the Fermi level differed by a median of 0.006 eV (2% of its depth), and for one in ten by over 0.04 eV (9%). Its effect on the mass differed by under 4% of the mass for nine in ten. "], "members": [{"member": "1% of the S sites (3.7×10²⁰ cm⁻³)", "note": "In TASK the undoped host has a valley further into the gap than the edge that is followed.", "r²SCAN": 0.217, "TASK": 0.226, "LAK": 0.22}, {"member": "1.56% of the S sites (5.8×10²⁰ cm⁻³)", "note": "In TASK the undoped host has a valley further into the gap than the edge that is followed.", "HSE06": 0.313, "r²SCAN": 0.285, "TASK": 0.296, "LAK": 0.29}, {"member": "2.08% of the S sites (7.7×10²⁰ cm⁻³)", "note": "In TASK the undoped host has a valley further into the gap than the edge that is followed.", "HSE06": 0.392, "r²SCAN": 0.353, "TASK": 0.368, "LAK": 0.36}, {"member": "6.25% of the S sites (2.3×10²¹ cm⁻³)", "note": "In TASK the undoped host has a valley further into the gap than the edge that is followed."}], "agreement": {"margin": 0.03, "all methods": {"on_each_member's_sign": {"agree": 3, "disagree": 0}, "on_each_pair's_order": {"agree": 3, "disagree": 0}}, "TASK against r²SCAN": {"on_each_member's_sign": {"agree": 3, "disagree": 0}, "on_each_pair's_order": {"agree": 3, "disagree": 0}, "mean_difference": 0.0117, "mean_absolute_difference_as_percent_of_the_mean_size": 4.1, "mean_absolute_difference_in_changes_between_members_as_percent_of_their_mean_size": 4.4}, "LAK against r²SCAN": {"on_each_member's_sign": {"agree": 3, "disagree": 0}, "on_each_pair's_order": {"agree": 3, "disagree": 0}, "mean_difference": 0.005, "mean_absolute_difference_as_percent_of_the_mean_size": 1.8, "mean_absolute_difference_in_changes_between_members_as_percent_of_their_mean_size": 2.9}, "HSE06 against r²SCAN": {"on_each_member's_sign": {"agree": 2, "disagree": 0}, "on_each_pair's_order": {"agree": 1, "disagree": 0}, "mean_difference": 0.0335, "mean_absolute_difference_as_percent_of_the_mean_size": 10.5, "mean_absolute_difference_in_changes_between_members_as_percent_of_their_mean_size": 16.2}}}, {"quantity": "the holes' optical mass, in free electron masses", "methods_and_checks": ["Plane-wave PAW calculations in VASP 6.6.1 (our patched build) of ordered supercells with the undoped lattice, on r²SCAN's structures (with rVV10 in a layered host), with no spin–orbit coupling. Our own script unfolds their bands onto the host's. The masses missed our check against measured plasma energies: for 10 pairs of host and dopant, HSE06's median error was 32%, and the meta-GGAs' 19 to 34%. In HSE06, Mo in In₂O₃ got no mass, and counts as a miss. P in Ge was within 1%, Sn in In₂O₃ about 10% too light, C in GaAs 45% too heavy, and Nb in SrTiO₃ 65% too light. Two labs' masses for Al in ZnO themselves differ by a factor of 1.8. Between two shapes of cell, for 120 donors and acceptors in r²SCAN, the dopant's effect on the Fermi level differed by a median of 0.006 eV (2% of its depth), and for one in ten by over 0.04 eV (9%). Its effect on the mass differed by under 4% of the mass for nine in ten."], "members": [{"member": "1% of the S sites (3.7×10²⁰ cm⁻³)", "note": "In TASK the undoped host has a valley further into the gap than the edge that is followed.", "r²SCAN": 0.816, "TASK": 0.779, "LAK": 0.804}, {"member": "1.56% of the S sites (5.8×10²⁰ cm⁻³)", "note": "In TASK the undoped host has a valley further into the gap than the edge that is followed.", "HSE06": 0.783, "r²SCAN": 0.875, "TASK": 0.837, "LAK": 0.857}, {"member": "2.08% of the S sites (7.7×10²⁰ cm⁻³)", "note": "In TASK the undoped host has a valley further into the gap than the edge that is followed.", "HSE06": 0.788, "r²SCAN": 0.881, "TASK": 0.842, "LAK": 0.867}, {"member": "6.25% of the S sites (2.3×10²¹ cm⁻³)", "note": "In TASK the undoped host has a valley further into the gap than the edge that is followed.", "HSE06": 0.849}], "agreement": {"margin": 0.07, "all methods": {"on_each_member's_sign": {"agree": 3, "disagree": 0}, "on_each_pair's_order": {"agree": 0, "disagree": 0, "too_close_to_tell": 3}}, "TASK against r²SCAN": {"on_each_member's_sign": {"agree": 3, "disagree": 0}, "on_each_pair's_order": {"agree": 0, "disagree": 0, "too_close_to_tell": 3}, "mean_difference": -0.038, "mean_absolute_difference_as_percent_of_the_mean_size": 4.4, "mean_absolute_difference_in_changes_between_members_as_percent_of_their_mean_size": null}, "LAK against r²SCAN": {"on_each_member's_sign": {"agree": 3, "disagree": 0}, "on_each_pair's_order": {"agree": 0, "disagree": 0, "too_close_to_tell": 3}, "mean_difference": -0.0147, "mean_absolute_difference_as_percent_of_the_mean_size": 1.7, "mean_absolute_difference_in_changes_between_members_as_percent_of_their_mean_size": null}, "HSE06 against r²SCAN": {"on_each_member's_sign": {"agree": 2, "disagree": 0}, "on_each_pair's_order": {"agree": 0, "disagree": 0, "too_close_to_tell": 1}, "mean_difference": -0.0925, "mean_absolute_difference_as_percent_of_the_mean_size": 10.5, "mean_absolute_difference_in_changes_between_members_as_percent_of_their_mean_size": null}}}, {"quantity": "the holes' optical mass over that of the undoped host's rigid bands with as many, less one, in %", "methods_and_checks": ["Plane-wave PAW calculations in VASP 6.6.1 (our patched build) of ordered supercells with the undoped lattice, on r²SCAN's structures (with rVV10 in a layered host), with no spin–orbit coupling. Our own script unfolds their bands onto the host's. Between two shapes of cell, for 120 donors and acceptors in r²SCAN, the dopant's effect on the Fermi level differed by a median of 0.006 eV (2% of its depth), and for one in ten by over 0.04 eV (9%). Its effect on the mass differed by under 4% of the mass for nine in ten."], "members": [{"member": "1% of the S sites (3.7×10²⁰ cm⁻³)", "note": "In TASK the undoped host has a valley further into the gap than the edge that is followed.", "r²SCAN": 5.0, "TASK": 5.0, "LAK": 4.0}, {"member": "1.56% of the S sites (5.8×10²⁰ cm⁻³)", "note": "In TASK the undoped host has a valley further into the gap than the edge that is followed.", "HSE06": 2.0, "r²SCAN": 7.0, "TASK": 7.0, "LAK": 6.0}, {"member": "2.08% of the S sites (7.7×10²⁰ cm⁻³)", "note": "In TASK the undoped host has a valley further into the gap than the edge that is followed.", "HSE06": 0.0, "r²SCAN": 5.0, "TASK": 5.0, "LAK": 4.0}, {"member": "6.25% of the S sites (2.3×10²¹ cm⁻³)", "note": "In TASK the undoped host has a valley further into the gap than the edge that is followed.", "HSE06": -3.0}], "agreement": {"margin": 8.0, "all methods": {"on_each_member's_sign": {"agree": 0, "disagree": 0, "too_close_to_tell": 3}, "on_each_pair's_order": {"agree": 0, "disagree": 0, "too_close_to_tell": 3}}, "TASK against r²SCAN": {"on_each_member's_sign": {"agree": 0, "disagree": 0, "too_close_to_tell": 3}, "on_each_pair's_order": {"agree": 0, "disagree": 0, "too_close_to_tell": 3}, "mean_difference": 0.0, "mean_absolute_difference_as_percent_of_the_mean_size": null, "mean_absolute_difference_in_changes_between_members_as_percent_of_their_mean_size": null}, "LAK against r²SCAN": {"on_each_member's_sign": {"agree": 0, "disagree": 0, "too_close_to_tell": 3}, "on_each_pair's_order": {"agree": 0, "disagree": 0, "too_close_to_tell": 3}, "mean_difference": -1.0, "mean_absolute_difference_as_percent_of_the_mean_size": null, "mean_absolute_difference_in_changes_between_members_as_percent_of_their_mean_size": null}, "HSE06 against r²SCAN": {"on_each_member's_sign": {"agree": 0, "disagree": 0, "too_close_to_tell": 2}, "on_each_pair's_order": {"agree": 0, "disagree": 0, "too_close_to_tell": 1}, "mean_difference": -5.0, "mean_absolute_difference_as_percent_of_the_mean_size": null, "mean_absolute_difference_in_changes_between_members_as_percent_of_their_mean_size": null}}}, {"quantity": "the lattice's mean linear strain over the dopants' density, in Å³", "methods_and_checks": ["r²SCAN+rVV10 in VASP 6.6.1 (our patched build): the stress of an ordered supercell, relaxed at the undoped lattice, over the host's stiffness. Against measured lattices, for 17 dopants in Si, Ge, diamond, GaAs, GaSb and two oxides, the median error in the strain over the dopants' density was 0.25 Å³, or 9%, with every sign right, which passed our check. In those oxides, Nb's in SrTiO₃ was 1% too large, and Sn's in In₂O₃ 37% too small. It has no layered host."], "members": [{"member": "1% of the S sites (3.7×10²⁰ cm⁻³)", "note": "In TASK the undoped host has a valley further into the gap than the edge that is followed.", "r²SCAN+rVV10": -2.61}, {"member": "1.56% of the S sites (5.8×10²⁰ cm⁻³)", "note": "In TASK the undoped host has a valley further into the gap than the edge that is followed.", "r²SCAN+rVV10": -2.5}, {"member": "2.08% of the S sites (7.7×10²⁰ cm⁻³)", "note": "In TASK the undoped host has a valley further into the gap than the edge that is followed.", "r²SCAN+rVV10": -2.23}, {"member": "6.25% of the S sites (2.3×10²¹ cm⁻³)", "note": "In TASK the undoped host has a valley further into the gap than the edge that is followed.", "r²SCAN+rVV10": -1.31}]}, {"quantity": "the strain across c over the dopants' density, in Å³", "methods_and_checks": ["r²SCAN+rVV10 in VASP 6.6.1 (our patched build): the stress of an ordered supercell, relaxed at the undoped lattice, over the host's stiffness. Against measured lattices, for 17 dopants in Si, Ge, diamond, GaAs, GaSb and two oxides, the median error in the strain over the dopants' density was 0.25 Å³, or 9%, with every sign right, which passed our check. In those oxides, Nb's in SrTiO₃ was 1% too large, and Sn's in In₂O₃ 37% too small. It has no layered host."], "members": [{"member": "1% of the S sites (3.7×10²⁰ cm⁻³)", "note": "In TASK the undoped host has a valley further into the gap than the edge that is followed.", "r²SCAN+rVV10": 2.5}, {"member": "1.56% of the S sites (5.8×10²⁰ cm⁻³)", "note": "In TASK the undoped host has a valley further into the gap than the edge that is followed.", "r²SCAN+rVV10": 2.47}, {"member": "2.08% of the S sites (7.7×10²⁰ cm⁻³)", "note": "In TASK the undoped host has a valley further into the gap than the edge that is followed.", "r²SCAN+rVV10": 2.37}, {"member": "6.25% of the S sites (2.3×10²¹ cm⁻³)", "note": "In TASK the undoped host has a valley further into the gap than the edge that is followed.", "r²SCAN+rVV10": 1.79}]}, {"quantity": "the strain along c over the dopants' density, in Å³", "methods_and_checks": ["r²SCAN+rVV10 in VASP 6.6.1 (our patched build): the stress of an ordered supercell, relaxed at the undoped lattice, over the host's stiffness. Against measured lattices, for 17 dopants in Si, Ge, diamond, GaAs, GaSb and two oxides, the median error in the strain over the dopants' density was 0.25 Å³, or 9%, with every sign right, which passed our check. In those oxides, Nb's in SrTiO₃ was 1% too large, and Sn's in In₂O₃ 37% too small. It has no layered host."], "members": [{"member": "1% of the S sites (3.7×10²⁰ cm⁻³)", "note": "In TASK the undoped host has a valley further into the gap than the edge that is followed.", "r²SCAN+rVV10": -12.85}, {"member": "1.56% of the S sites (5.8×10²⁰ cm⁻³)", "note": "In TASK the undoped host has a valley further into the gap than the edge that is followed.", "r²SCAN+rVV10": -12.43}, {"member": "2.08% of the S sites (7.7×10²⁰ cm⁻³)", "note": "In TASK the undoped host has a valley further into the gap than the edge that is followed.", "r²SCAN+rVV10": -11.44}, {"member": "6.25% of the S sites (2.3×10²¹ cm⁻³)", "note": "In TASK the undoped host has a valley further into the gap than the edge that is followed.", "r²SCAN+rVV10": -7.52}]}]}